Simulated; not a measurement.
{"series": "A molecule breaks one of a surface atom's bonds (the proton's relay: none; the surface: amorphous Si₃N₄ with 4.3 F and 4.3 NH per nm²; the site: 2; the bond: to *NH (a back bond); the atom's end groups: F; the atom's bonds to the solid: 3)", "what_changes": "the etchant", "about": "These values are gathered from the members' own records, and the series may have further members that aren't given here. A pair of members is compared in the methods that have both. The methods disagree on it if two put it in opposite orders, each by more than any stated margin, and it's otherwise too close to tell if one is within that margin. Signs are counted likewise. A percentage is null where the mean size is within the margin. Agreement between methods doesn't show that they're right.", "quantities": [{"quantity": "the barrier from the lowest earlier minimum on the surface to the saddle, in eV", "methods_and_checks": ["Plane-wave PAW DFT on slabs in VASP 6.6.1, with no zero-point terms. A learned potential proposed the structures, r²SCAN+rVV10 converged them, and any other method is a single point on those. Where 17 saddles from the same search were set against experiments, mostly for small molecules on silicon and metals, r²SCAN+rVV10's energy from the gas was off by 0.38 eV on average (70% of their mean size), and too low in 16. Against seven measured activation energies of eliminations from silanes, halodisilanes and germanes in the gas, r²SCAN+rVV10 with zero-point terms was off by 0.18 eV on average (8%), and missed our mark on the changes between like reactions (0.28 eV off, or about 100% of their mean size). On those molecules ωB97M-V (7%) and CCSD(T) (5%) met our marks. The highest step of one atom's removal didn't predict the measured activation energies of eight whole etches of Si and SiO₂, and missed our mark. Three of those, all by halogens or their atoms, had a stage for which no path to a stable product was found, and the other five were off by 0.8 eV on average (about 80%). These checks, and any counts of repeated searches, are from calculations in our DFT code, another code. The quickest 26 of 28 steps that were searched afresh in both codes had the same sort of outcome, though in one a search found only a part of the path. Their r²SCAN+rVV10 barriers and other energies differed by a mean 0.018 eV (under 2%), and by at most 0.05 eV but for two reaction energies (0.13 and 0.28 eV), whose searches probably found different products. The other 2 weren't compared. RPBE has no dispersion term, so can put a state that dispersion binds, as it does a large adsorbed molecule, far too high. The methods' agreement is therefore also counted without it."], "agreement": {"margin": 0.03, "all methods but RPBE": {"on_each_pair's_order": {"agree": 2, "disagree": 0, "too_close_to_tell": 1}}, "all methods": {"on_each_pair's_order": {"agree": 2, "disagree": 1}}, "HSE06-D3(BJ) against r²SCAN+rVV10": {"on_each_pair's_order": {"agree": 2, "disagree": 0, "too_close_to_tell": 1}, "mean_difference": 0.14, "mean_absolute_difference_as_percent_of_the_mean_size": 7.8}, "rev-vdW-DF2 against r²SCAN+rVV10": {"on_each_pair's_order": {"agree": 3, "disagree": 0}, "mean_difference": -0.0567, "mean_absolute_difference_as_percent_of_the_mean_size": 3.1}, "RPBE against r²SCAN+rVV10": {"on_each_pair's_order": {"agree": 2, "disagree": 1}, "mean_difference": 0.227, "mean_absolute_difference_as_percent_of_the_mean_size": 12.6}}}, {"quantity": "the largest rise on the whole way from the reactants to the products, any desorption included, in eV", "methods_and_checks": ["Plane-wave PAW DFT on slabs in VASP 6.6.1, with no zero-point terms. A learned potential proposed the structures, r²SCAN+rVV10 converged them, and any other method is a single point on those. Where 17 saddles from the same search were set against experiments, mostly for small molecules on silicon and metals, r²SCAN+rVV10's energy from the gas was off by 0.38 eV on average (70% of their mean size), and too low in 16. Against seven measured activation energies of eliminations from silanes, halodisilanes and germanes in the gas, r²SCAN+rVV10 with zero-point terms was off by 0.18 eV on average (8%), and missed our mark on the changes between like reactions (0.28 eV off, or about 100% of their mean size). On those molecules ωB97M-V (7%) and CCSD(T) (5%) met our marks. The highest step of one atom's removal didn't predict the measured activation energies of eight whole etches of Si and SiO₂, and missed our mark. Three of those, all by halogens or their atoms, had a stage for which no path to a stable product was found, and the other five were off by 0.8 eV on average (about 80%). These checks, and any counts of repeated searches, are from calculations in our DFT code, another code. The quickest 26 of 28 steps that were searched afresh in both codes had the same sort of outcome, though in one a search found only a part of the path. Their r²SCAN+rVV10 barriers and other energies differed by a mean 0.018 eV (under 2%), and by at most 0.05 eV but for two reaction energies (0.13 and 0.28 eV), whose searches probably found different products. The other 2 weren't compared. RPBE has no dispersion term, so can put a state that dispersion binds, as it does a large adsorbed molecule, far too high. The methods' agreement is therefore also counted without it."], "agreement": {"margin": 0.03, "all methods but RPBE": {"on_each_pair's_order": {"agree": 2, "disagree": 0, "too_close_to_tell": 1}}, "all methods": {"on_each_pair's_order": {"agree": 2, "disagree": 1}}, "HSE06-D3(BJ) against r²SCAN+rVV10": {"on_each_pair's_order": {"agree": 2, "disagree": 0, "too_close_to_tell": 1}, "mean_difference": 0.14, "mean_absolute_difference_as_percent_of_the_mean_size": 7.8}, "rev-vdW-DF2 against r²SCAN+rVV10": {"on_each_pair's_order": {"agree": 3, "disagree": 0}, "mean_difference": -0.0567, "mean_absolute_difference_as_percent_of_the_mean_size": 3.1}, "RPBE against r²SCAN+rVV10": {"on_each_pair's_order": {"agree": 2, "disagree": 1}, "mean_difference": 0.257, "mean_absolute_difference_as_percent_of_the_mean_size": 14.2}}}, {"quantity": "the saddle's energy from the gas, in eV", "methods_and_checks": ["Plane-wave PAW DFT on slabs in VASP 6.6.1, with no zero-point terms. A learned potential proposed the structures, r²SCAN+rVV10 converged them, and any other method is a single point on those. Where 17 saddles from the same search were set against experiments, mostly for small molecules on silicon and metals, r²SCAN+rVV10's energy from the gas was off by 0.38 eV on average (70% of their mean size), and too low in 16. Against seven measured activation energies of eliminations from silanes, halodisilanes and germanes in the gas, r²SCAN+rVV10 with zero-point terms was off by 0.18 eV on average (8%), and missed our mark on the changes between like reactions (0.28 eV off, or about 100% of their mean size). On those molecules ωB97M-V (7%) and CCSD(T) (5%) met our marks. The highest step of one atom's removal didn't predict the measured activation energies of eight whole etches of Si and SiO₂, and missed our mark. Three of those, all by halogens or their atoms, had a stage for which no path to a stable product was found, and the other five were off by 0.8 eV on average (about 80%). These checks, and any counts of repeated searches, are from calculations in our DFT code, another code. The quickest 26 of 28 steps that were searched afresh in both codes had the same sort of outcome, though in one a search found only a part of the path. Their r²SCAN+rVV10 barriers and other energies differed by a mean 0.018 eV (under 2%), and by at most 0.05 eV but for two reaction energies (0.13 and 0.28 eV), whose searches probably found different products. The other 2 weren't compared. RPBE has no dispersion term, so can put a state that dispersion binds, as it does a large adsorbed molecule, far too high. The methods' agreement is therefore also counted without it."], "agreement": {"margin": 0.03, "all methods but RPBE": {"on_each_pair's_order": {"agree": 3, "disagree": 0}}, "all methods": {"on_each_pair's_order": {"agree": 3, "disagree": 0}}, "HSE06-D3(BJ) against r²SCAN+rVV10": {"on_each_pair's_order": {"agree": 3, "disagree": 0}, "mean_difference": 0.177, "mean_absolute_difference_as_percent_of_the_mean_size": 13.8}, "rev-vdW-DF2 against r²SCAN+rVV10": {"on_each_pair's_order": {"agree": 3, "disagree": 0}, "mean_difference": 0.0, "mean_absolute_difference_as_percent_of_the_mean_size": 0.5}, "RPBE against r²SCAN+rVV10": {"on_each_pair's_order": {"agree": 3, "disagree": 0}, "mean_difference": 0.633, "mean_absolute_difference_as_percent_of_the_mean_size": 49.4}}}, {"quantity": "the adsorption energy, in eV"}, {"quantity": "the reaction energy, in eV", "methods_and_checks": ["Plane-wave PAW DFT on slabs in VASP 6.6.1, with no zero-point terms. A learned potential proposed the structures, r²SCAN+rVV10 converged them, and any other method is a single point on those. Where 17 saddles from the same search were set against experiments, mostly for small molecules on silicon and metals, r²SCAN+rVV10's energy from the gas was off by 0.38 eV on average (70% of their mean size), and too low in 16. Against seven measured activation energies of eliminations from silanes, halodisilanes and germanes in the gas, r²SCAN+rVV10 with zero-point terms was off by 0.18 eV on average (8%), and missed our mark on the changes between like reactions (0.28 eV off, or about 100% of their mean size). On those molecules ωB97M-V (7%) and CCSD(T) (5%) met our marks. The highest step of one atom's removal didn't predict the measured activation energies of eight whole etches of Si and SiO₂, and missed our mark. Three of those, all by halogens or their atoms, had a stage for which no path to a stable product was found, and the other five were off by 0.8 eV on average (about 80%). These checks, and any counts of repeated searches, are from calculations in our DFT code, another code. The quickest 26 of 28 steps that were searched afresh in both codes had the same sort of outcome, though in one a search found only a part of the path. Their r²SCAN+rVV10 barriers and other energies differed by a mean 0.018 eV (under 2%), and by at most 0.05 eV but for two reaction energies (0.13 and 0.28 eV), whose searches probably found different products. The other 2 weren't compared. RPBE has no dispersion term, so can put a state that dispersion binds, as it does a large adsorbed molecule, far too high. The methods' agreement is therefore also counted without it."], "agreement": {"margin": 0.03, "all methods but RPBE": {"on_each_pair's_order": {"agree": 10, "disagree": 0}}, "all methods": {"on_each_pair's_order": {"agree": 10, "disagree": 0}}, "HSE06-D3(BJ) against r²SCAN+rVV10": {"on_each_pair's_order": {"agree": 10, "disagree": 0}, "mean_difference": 0.198, "mean_absolute_difference_as_percent_of_the_mean_size": 16.4}, "rev-vdW-DF2 against r²SCAN+rVV10": {"on_each_pair's_order": {"agree": 10, "disagree": 0}, "mean_difference": 0.088, "mean_absolute_difference_as_percent_of_the_mean_size": 7.3}, "RPBE against r²SCAN+rVV10": {"on_each_pair's_order": {"agree": 10, "disagree": 0}, "mean_difference": 1.15, "mean_absolute_difference_as_percent_of_the_mean_size": 95.7}}}]}